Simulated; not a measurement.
{"material": "AlN with Ga on 83.3% of the cation sites, stress-free", "series": ["AlN with n Ga on cation sites, in a cell of 48 formula units, stress-free: the number n changes"], "method": "Plane-wave PAW DFT in our DFT code, with static nuclei, in a neutral periodic cell of 48 formula units, Ga40Al8N48. Structures were searched with the learned potential PET-MAD, which also proposed the steps, and relaxed on r²SCAN+rVV10's forces at the k-point (¼, ¼, ¼). Values in r²SCAN, PBEsol and LDA are each relaxed again in that functional, on its own lattice, and HSE06's are single points on the r²SCAN+rVV10 structures. Energies, gaps and charges are taken on four k-points that include Γ, after a search for lower electronic states, which also tries spin in the main method, and in the others if the gap is narrow. A gap is between the last filled and the first empty level there, a defect's included. The smooth cutoff is centred at 570 eV, or 510 eV in HSE06. The cell's size and c/a are free, and it keeps its hexagonal or cubic shape. The cations are in one fixed quasi-random arrangement. Coordinations are Hoppe's effective ones, with their weighted bond lengths. The layered structure is the wurtzite's own cell, relaxed with each column's mean buckling held at zero, so it needn't be a minimum. Rock salt and zinc blende have a quasi-random arrangement of their own. Two cells' levels are lined up by the mean electrostatic potential at their N atoms. There is no vibrational, surface or interface energy.", "known_errors": ["The checks against measurements give mean differences, for r²SCAN+rVV10 unless another method is named. Our marks were set beforehand. A value's is in brackets, and changes between compositions or stresses have to be within 50% of their size, with 80% going the right way.", "The lattice constant a, against AlScN and GaScN films: 0.8% off on 13 values (mark 1%); the changes are 31% off; 9 of 9 go the right way. This met our marks.", "The ratio c/a, against AlScN, AlBN, GaScN and ZnMgO films: 0.9% off on 20 values (mark 1.5%); the changes are 33% off; 12 of 12 go the right way. This met our marks.", "The HSE06 gap, against AlScN, AlBN, AlYN and ZnMgO films: 12% off on 13 values (mark 10%); the changes are 39% off; 7 of 8 go the right way. This missed our marks.", "The dopant's share past which rock salt is lower than wurtzite, against where it first appears in films: 33% off on 4 values (mark 25%). This missed our marks. It's 49% against 35 to 40% in AlScN, 37% against 58% in ZnMgO, and 19% against 30% in AlCrN.", "Other dopants weren't checked, nor the effects of vacancies or strain.", "VASP's r²SCAN+rVV10 differs by 1% on 7 energies (of 339 meV per formula unit on average).", "In undoped crystals, on 33 energies (of 350 meV per formula unit on average), the differences from the RPA are 3% for r²SCAN+rVV10, 5% for r²SCAN, 9% for PBEsol, 6% for LDA and 4% for HSE06.", "A doped cell's stress-free phases are searched twice, the second time harder. So a lower form may remain.", "Another quasi-random arrangement of the dopants changed 36 energies between phases by 5% on average, and 27 meV per formula unit at most."], "energy_over_the_wurtzite_phase_meV_per_formula_unit": {"layered hexagonal (held flat)": {"r²SCAN+rVV10": 463.3, "r²SCAN": 469.8, "PBEsol": 437.6, "LDA": 454.1, "HSE06": 462.9, "methods_agree_on_the_sign": "yes"}, "rock salt": {"r²SCAN+rVV10": 816.7, "r²SCAN": 870.0, "PBEsol": 773.0, "LDA": 788.2, "HSE06": 866.6, "methods_agree_on_the_sign": "yes"}, "zinc blende": {"r²SCAN+rVV10": 16.2, "r²SCAN": 16.5, "PBEsol": 14.2, "LDA": 13.4, "HSE06": 21.4, "methods_agree_on_the_sign": "yes"}}, "lowest_of_these": {"r²SCAN+rVV10": "wurtzite", "r²SCAN": "wurtzite", "PBEsol": "wurtzite", "LDA": "wurtzite", "HSE06": "wurtzite"}, "changes": {"from": "AlN, stress-free", "the layered hexagonal (held flat) phase's energy over the wurtzite phase's, in meV per formula unit": {"r²SCAN+rVV10": 245.9, "r²SCAN": 242.4, "PBEsol": 252.9, "LDA": 272.9, "HSE06": 247.0, "methods_agree_on_the_sign": "yes"}, "the rock salt phase's energy over the wurtzite phase's, in meV per formula unit": {"r²SCAN+rVV10": 515.8, "r²SCAN": 527.8, "PBEsol": 564.3, "LDA": 594.2, "HSE06": 576.2, "methods_agree_on_the_sign": "yes"}, "the zinc blende phase's energy over the wurtzite phase's, in meV per formula unit": {"r²SCAN+rVV10": -31.7, "r²SCAN": -31.8, "PBEsol": -30.3, "LDA": -31.7, "HSE06": -30.9, "methods_agree_on_the_sign": "yes"}, "the wurtzite phase's gap, in eV": {"r²SCAN+rVV10": -2.14, "r²SCAN": -2.16, "PBEsol": -1.88, "LDA": -1.95, "HSE06": -2.0, "methods_agree_on_the_sign": "yes"}, "the wurtzite phase's last filled and first empty levels, in eV": {"HSE06": [1.13, -0.87]}}, "phases": {"wurtzite": {"search": "PET-MAD relaxed 51 starts, of which 51 kept this phase, and r²SCAN+rVV10 refined 2.", "r²SCAN+rVV10": {"a_A": 3.164, "c_A": 5.145, "c_over_a": 1.626, "mean_u": 0.3772, "least_and_most_buckling_of_a_column_A": [0.61, 0.66], "volume_per_cation_site_A3": 22.3, "by_element": {"Ga": {"coordination": 4.0, "bond_A": 1.943, "bader_charge_e": 1.67}, "Al": {"coordination": 4.0, "bond_A": 1.894, "bader_charge_e": 2.5}, "N": {"coordination": 4.0, "bond_A": 1.934, "bader_charge_e": -1.8}}}, "r²SCAN": {"a_A": 3.17, "c_A": 5.155}, "PBEsol": {"a_A": 3.17, "c_A": 5.157}, "LDA": {"a_A": 3.141, "c_A": 5.113}, "gap_eV": {"r²SCAN+rVV10": 2.75, "r²SCAN": 2.74, "PBEsol": 2.23, "LDA": 2.47, "HSE06": 3.63}}, "layered hexagonal (held flat)": {"r²SCAN+rVV10": {"a_A": 3.298, "c_A": 4.616, "c_over_a": 1.4, "mean_u": 0.5, "least_and_most_buckling_of_a_column_A": [0.0, 0.0], "volume_per_cation_site_A3": 21.74, "by_element": {"Ga": {"coordination": 3.6, "bond_A": 1.941, "bader_charge_e": 1.71}, "Al": {"coordination": 4.1, "bond_A": 1.932, "bader_charge_e": 2.52}, "N": {"coordination": 3.7, "bond_A": 1.94, "bader_charge_e": -1.84}}}, "r²SCAN": {"a_A": 3.299, "c_A": 4.653}, "PBEsol": {"a_A": 3.304, "c_A": 4.636}, "LDA": {"a_A": 3.277, "c_A": 4.586}, "gap_eV": {"r²SCAN+rVV10": 2.18, "r²SCAN": 2.16, "PBEsol": 1.66, "LDA": 1.94, "HSE06": 3.01}, "last_filled_and_first_empty_levels'_shifts_from_the_wurtzite_phase_eV": {"HSE06": [0.63, 0.02]}}, "rock salt": {"search": "PET-MAD relaxed 51 starts, of which 51 kept this phase, and r²SCAN+rVV10 refined 2.", "r²SCAN+rVV10": {"a_A": 4.183, "volume_per_cation_site_A3": 18.3, "by_element": {"Ga": {"coordination": 6.0, "bond_A": 2.098, "bader_charge_e": 1.77}, "Al": {"coordination": 6.0, "bond_A": 2.057, "bader_charge_e": 2.53}, "N": {"coordination": 6.0, "bond_A": 2.09, "bader_charge_e": -1.9}}}, "r²SCAN": {"a_A": 4.191}, "PBEsol": {"a_A": 4.193}, "LDA": {"a_A": 4.156}, "gap_eV": {"r²SCAN+rVV10": 1.64, "r²SCAN": 1.62, "PBEsol": 0.98, "LDA": 1.03, "HSE06": 2.41}, "last_filled_and_first_empty_levels'_shifts_from_the_wurtzite_phase_eV": {"HSE06": [0.29, -0.93]}}, "zinc blende": {"search": "PET-MAD relaxed 51 starts, of which 51 kept this phase, and r²SCAN+rVV10 refined 2.", "r²SCAN+rVV10": {"a_A": 4.468, "volume_per_cation_site_A3": 22.3, "by_element": {"Ga": {"coordination": 4.0, "bond_A": 1.944, "bader_charge_e": 1.65}, "Al": {"coordination": 4.0, "bond_A": 1.891, "bader_charge_e": 2.49}, "N": {"coordination": 4.0, "bond_A": 1.934, "bader_charge_e": -1.79}}}, "r²SCAN": {"a_A": 4.477}, "PBEsol": {"a_A": 4.478}, "LDA": {"a_A": 4.438}, "gap_eV": {"r²SCAN+rVV10": 2.56, "r²SCAN": 2.56, "PBEsol": 2.06, "LDA": 2.3, "HSE06": 3.43}, "last_filled_and_first_empty_levels'_shifts_from_the_wurtzite_phase_eV": {"HSE06": [0.01, -0.19]}}}, "r²SCAN+rVV10_structure_of_the_wurtzite_phase": {"cell_A": [[9.491, 0.0, 0.0], [0.0, 10.959, 0.0], [0.0, 0.0, 10.29]], "fractional_positions": {"Ga": "0.9991 0.0002 0.0002; 0.1665 0.2508 0.9992; 0.0000 0.1674 0.2512; 0.1658 0.4173 0.2510; 0.9990 0.0002 0.5001; 0.0001 0.1686 0.7490; 0.9995 0.4997 0.9990; 0.1660 0.7496 0.0013; 0.1661 0.9160 0.2501; 0.9995 0.5002 0.5008; 0.1653 0.7495 0.4992; 0.9985 0.6654 0.7489; 0.1662 0.9165 0.7505; 0.3339 0.0002 0.0001; 0.5006 0.2506 0.0002; 0.3325 0.1673 0.2512; 0.5013 0.4174 0.2490; 0.3335 0.0007 0.5002; 0.5005 0.2495 0.4998; 0.3324 0.1680 0.7491; 0.5011 0.4177 0.7508; 0.3331 0.4992 0.9991; 0.5015 0.7488 0.9991; 0.3328 0.6665 0.2500; 0.5003 0.9165 0.2513; 0.3331 0.4990 0.5011; 0.5015 0.7502 0.5010; 0.3333 0.6660 0.7501; 0.5010 0.9161 0.7492; 0.6671 0.9996 0.0002; 0.8328 0.2515 0.9990; 0.6674 0.1662 0.2510; 0.8330 0.4181 0.2489; 0.8333 0.2501 0.5010; 0.6673 0.1665 0.7493; 0.8327 0.7488 0.0000; 0.6678 0.6660 0.2500; 0.8334 0.9152 0.2520; 0.6676 0.5011 0.5019; 0.8325 0.9151 0.7482", "Al": "0.1664 0.2506 0.5008; 0.1656 0.4163 0.7485; 0.9994 0.6664 0.2506; 0.6675 0.9991 0.4998; 0.8332 0.4178 0.7504; 0.6675 0.5007 0.9974; 0.8334 0.7498 0.4995; 0.6680 0.6659 0.7495", "N": "0.9992 0.0003 0.1897; 0.1663 0.2509 0.1879; 0.0035 0.1687 0.4410; 0.1660 0.4134 0.4404; 0.9995 0.0007 0.6890; 0.1666 0.2541 0.6852; 0.9996 0.1671 0.9381; 0.1662 0.4167 0.9331; 0.0002 0.5040 0.1893; 0.1624 0.7477 0.1911; 0.9956 0.6679 0.4359; 0.1665 0.9168 0.4388; 0.9996 0.4958 0.6912; 0.1659 0.7494 0.6881; 0.9998 0.6667 0.9376; 0.1664 0.9166 0.9396; 0.3333 0.9999 0.1895; 0.5003 0.2496 0.1896; 0.3291 0.1693 0.4408; 0.5014 0.4172 0.4387; 0.3333 0.0000 0.6891; 0.5005 0.2508 0.6887; 0.3335 0.1672 0.9382; 0.5040 0.4187 0.9403; 0.3330 0.4995 0.1884; 0.5005 0.7498 0.1887; 0.3338 0.6664 0.4394; 0.5035 0.9187 0.4409; 0.3297 0.4977 0.6907; 0.5041 0.7469 0.6907; 0.3329 0.6668 0.9392; 0.5004 0.9162 0.9382; 0.6675 0.9992 0.1890; 0.8335 0.2508 0.1885; 0.6674 0.1622 0.4406; 0.8326 0.4167 0.4379; 0.6670 0.0002 0.6837; 0.8328 0.2551 0.6905; 0.6667 0.1661 0.9383; 0.8296 0.4190 0.9353; 0.6670 0.5006 0.1821; 0.8373 0.7478 0.1897; 0.6706 0.6684 0.4394; 0.8298 0.9143 0.4424; 0.6708 0.5021 0.6918; 0.8297 0.7471 0.6845; 0.6673 0.6630 0.9345; 0.8329 0.9155 0.9376"}}, "run_times": ["one phase's search with PET-MAD, and its r²SCAN+rVV10 relaxations in our DFT code, 3 runs (96 atoms): 100 to 130 s each on 4 vCPUs (AMD EPYC).", "one phase's search with PET-MAD, and its r²SCAN+rVV10 relaxations in our DFT code, 3 runs (96 atoms): 117 to 162 s each on 8 vCPUs (AMD EPYC, Intel Xeon).", "one route's r²SCAN+rVV10 relaxations and elastic bands in our DFT code, with starts and steps from PET-MAD (96 atoms): 803 s on 4 vCPUs (AMD EPYC).", "r²SCAN+rVV10 single points in our DFT code, with a search for lower electronic states and Bader charges (96 atoms): 456 s on 8 vCPUs (AMD EPYC).", "the phases, bands and saddle relaxed again in r²SCAN, in our DFT code, with steps from PET-MAD (96 atoms): 880 s on 4 vCPUs (AMD EPYC).", "r²SCAN single points in our DFT code, with a search for lower electronic states (96 atoms): 119 s on 8 vCPUs (AMD EPYC).", "the phases, bands and saddle relaxed again in PBEsol, in our DFT code, with steps from PET-MAD (96 atoms): 403 s on 4 vCPUs (AMD EPYC).", "PBEsol single points in our DFT code, with a search for lower electronic states (96 atoms): 61 s on 8 vCPUs (AMD EPYC).", "the phases, bands and saddle relaxed again in LDA, in our DFT code, with steps from PET-MAD (96 atoms): 371 s on 4 vCPUs (AMD EPYC).", "LDA single points in our DFT code, with a search for lower electronic states (96 atoms): 60 s on 8 vCPUs (AMD EPYC).", "HSE06 single points in our DFT code, with a search for lower electronic states (96 atoms): 46 s on one H200."]}